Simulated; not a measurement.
{"formula": "AgCrSnSe2S2", "space_group": "Imm2", "property": "infrared spectrum", "method": {"name": "r²SCAN, from the harmonic vibrations at Γ and the Born charges, with those charges from Berry phases, and with the electronic permittivity in PBEsol+U (U = 2.8 eV on Cr)", "program": "dft", "known_error": "In our tests of r²SCAN on 200 measured infrared and Raman lines of 41 crystals, half of the frequencies were within 1.6% and nine in ten within 7%, soft ones worst, but no intensity was compared with a measurement; none of those tests was on a magnet."}, "notes": ["By symmetry, the optical modes are 6A2, seen in Raman spectra alone; and 13A1 + 10B1 + 10B2, seen in both Raman and infrared spectra.", "Only a few kinds of bond are examined in naming a mode's motion, so it may also stretch others.", "The lines are at their harmonic, transverse frequencies. Stability away from Γ wasn't calculated. Intensities are areas, averaged over directions and for a mole of the formula as it's written. A relative one has the largest as 100, and is null where symmetry forbids the line. Brackets give the direction of the field that is absorbed. Only the main shares of the kinetic energy are given.", "The values leave out spin–orbit coupling.", "The remaining notes are on the crystal's structure and ground state.", "r²SCAN can choose the wrong magnetic order, or give one to a crystal that really has none."], "caution": "Some of these results are doubtful; see the notes after them.", "values": {"infrared_active_lines": 33, "strongest_line_cm-1": null}, "structure": {"cell": {"a": 7.512, "b": 7.753, "c": 10.698}, "sites": [["Ag", "2a", 0, 0, 0], ["Ag", "2b", 0, 0.5, 0.2834], ["Cr", "4c", 0.2411, 0, 0.3981], ["Sn", "4d", 0, 0.2444, 0.6402], ["Se", "4c", 0.2554, 0, 0.1595], ["Se", "4d", 0, 0.2854, 0.8897], ["S", "4c", 0.2367, 0, 0.6271], ["S", "4d", 0, 0.2139, 0.4013]], "relaxed_in": "r²SCAN", "starting_structure": "a calculated one from the Materials Project"}, "ground_state": {"method": "r²SCAN", "program": "dft", "energy_above_hull_meV_per_atom": 12, "magnetic_order": "antiferromagnetic"}, "notes_on_the_results": {"notes": ["Those differ slightly, which adds to the error of any difference between the runs, and can by itself fail a check.", "HSE06 gave no electronic permittivity. The response to a field didn't converge with the k-points of our usual mesh, and no finer one was run. So PBEsol stood in for HSE06, with a U of 2.8 eV on Cr. In our tests PBEsol+U's value was 8 to 34% above HSE06's in seven magnets, and 81% in one with a narrow gap, so it doesn't compare well with another crystal's in HSE06. In PBEsol+U the least direct gap is only 0.25 eV, under our limit of 0.3 eV, below which the response to a field may not be converged. So the spectrum's numbers are only as calculated, and none but the number of lines counts as a value.", "The Born charges, as means over directions and each element's atoms, are 0.97 for Ag, 1.90 for Cr, 3.96 for Sn, −1.53 for Se and −1.89 for S. A line's dipole needn't follow from the mean Born charges, since their principal values run from 1.04 to 3.18 for Cr, from 2.54 to 6.22 for Sn, from −1.97 to −0.65 for Se and from −2.25 to −1.16 for S.", "The remaining notes are on the crystal's structure and ground state.", "Without a U, the gap in r²SCAN of a compound with moments on an open d shell can be several times too narrow."]}, "run_times": {"this_property": ["r²SCAN finite-difference Γ-point phonons with their ground state (28 atoms, 72 k-points, spin-polarised): 25 min on 16 vCPUs (AMD EPYC).", "r²SCAN single point with Berry-phase polarisation, 31 runs (28 atoms, 100 k-points, spin-polarised): 38 s to 2.6 min each on 16 vCPUs (AMD EPYC), summing to 51 min.", "HSE06 single point (28 atoms, 18 k-points, spin-polarised): 2.2 min on 16 vCPUs (AMD EPYC).", "HSE06 DFPT permittivity and Born charges with their ground state (28 atoms, 18 k-points, spin-polarised): 3.4 h on 32 vCPUs (Intel Xeon).", "PBEsol+U single point, 6 runs (28 atoms, 3×3×3 k-mesh, spin-polarised): 31 to 67 s each on 4 vCPUs (AMD EPYC), summing to 5.0 min.", "PBEsol+U single point (28 atoms, 72 k-points, spin-polarised): 24 s on 16 vCPUs (AMD EPYC).", "PBEsol+U search for the lowest filling of the orbitals (28 atoms, 4 k-points, spin-polarised, light settings): 19 s on 4 vCPUs (AMD EPYC).", "PBEsol+U single point with band energies, 2 runs (28 atoms, 72 k-points, spin-polarised): 34 s (bands at 4 k-points) and 1.9 min (bands at 72 k-points) on 16 vCPUs (AMD EPYC).", "PBEsol+U DFPT permittivity and Born charges with their ground state (28 atoms, 72 k-points, spin-polarised): 46 min on 32 vCPUs (Intel Xeon).", "PBEsol+U DFPT permittivity and Born charges with their ground state (28 atoms, 240 k-points, further k-points of its own for the field's response, spin-polarised): 23 min on 16 vCPUs (AMD EPYC).", "Together these used 161 vCPU-hours."]}}